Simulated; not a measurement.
{"material": "amorphous Al₆₁Mg₂₃B₁₆ oxynitride with 47% N", "nominal_atomic_percent": {"Al": 28.75, "B": 7.54, "Mg": 10.84, "N": 24.85, "O": 28.02}, "how_its_cells_were_made": "The learned potential PET-MAD-S 1.6 cooled 6 melts of about 102 atoms (starting temperature 3300 to 3900 K) at 91 to 110 K/ps, with its pressure corrected to DFT's, to 45% of their starting temperature, and then to 300 K in a few ps. VASP, in r²SCAN+rVV10 without spin, then relaxed each glass's atoms and volume at 0 K. Springs kept the hot anions from pairing. So fast a quench leaves more disorder than a real glass has, and the composition may really crystallise or unmix.", "cell": "Number 4 of 6. One cell's values scatter about the glass's.", "atoms_in_the_cell": {"Al": 30, "B": 7, "Mg": 11, "N": 25, "O": 29}, "structure": {"method": "A learned potential's quench, last relaxed in r²SCAN+rVV10 by our DFT code.", "cubic_cell_side_angstrom": 10.394, "positions_angstrom": {"Al": [[5.47, 3.59, 5.86], [8.32, 3.84, 3.38], [6.14, 6.58, 4.9], [7.45, 9.24, 3.16], [0.42, 4.24, 5.9], [8.45, 3.83, 0.04], [4.66, 6.13, 9.47], [9.49, 9.48, 7.72], [1.8, 1.68, 0.92], [3.67, 6.13, 4.53], [3.42, 5.0, 1.53], [9.59, 6.5, 8.7], [7.04, 8.57, 9.84], [1.6, 10.19, 7.76], [1.0, 4.37, 9.63], [3.91, 0.34, 6.67], [6.13, 1.45, 3.54], [0.86, 2.85, 3.61], [2.51, 3.0, 6.91], [5.55, 2.79, 0.63], [0.23, 10.18, 3.28], [6.71, 9.64, 6.14], [8.35, 3.78, 7.49], [6.51, 5.88, 0.67], [8.33, 1.44, 1.95], [4.33, 0.36, 9.48], [2.19, 6.08, 7.56], [9.66, 6.36, 1.15], [9.8, 1.6, 9.52], [7.24, 6.97, 7.84]], "B": [[1.5, 1.67, 5.4], [6.33, 0.04, 0.87], [2.5, 9.94, 1.18], [0.04, 5.45, 3.91], [4.69, 3.29, 8.47], [7.78, 6.49, 3.09], [4.86, 10.11, 4.39]], "Mg": [[2.82, 9.61, 3.5], [4.72, 7.82, 1.92], [6.73, 1.53, 8.32], [8.98, 1.5, 5.45], [1.51, 7.39, 2.4], [8.72, 6.33, 5.54], [4.16, 8.13, 6.99], [2.06, 7.38, 10.06], [3.62, 2.56, 3.29], [1.12, 7.81, 5.5], [10.27, 9.61, 0.31]], "N": [[8.55, 8.19, 8.73], [0.16, 0.11, 8.84], [6.4, 7.75, 6.38], [7.47, 5.42, 4.02], [3.18, 0.59, 0.46], [0.27, 6.0, 5.22], [1.94, 3.12, 5.14], [4.98, 2.22, 9.34], [6.34, 6.91, 9.44], [6.43, 1.3, 1.61], [7.9, 6.49, 1.68], [2.14, 1.19, 6.61], [1.18, 0.09, 1.73], [2.95, 8.61, 1.54], [3.39, 9.79, 8.17], [4.72, 6.11, 0.92], [1.56, 4.34, 7.71], [8.43, 2.7, 9.0], [0.51, 1.18, 4.46], [6.34, 10.12, 4.34], [3.96, 9.51, 5.28], [10.02, 4.06, 3.95], [9.71, 5.2, 10.1], [8.46, 5.65, 7.44], [6.14, 10.18, 9.86]], "O": [[4.97, 5.25, 5.43], [3.43, 6.92, 8.55], [9.06, 0.76, 0.53], [2.78, 5.67, 3.1], [0.54, 9.09, 6.75], [2.82, 6.8, 5.99], [4.91, 7.22, 3.82], [1.07, 8.72, 3.82], [9.61, 3.09, 6.47], [4.77, 4.6, 8.66], [4.34, 3.47, 1.7], [6.73, 4.15, 0.37], [0.3, 7.73, 0.7], [6.88, 3.16, 6.74], [7.89, 7.7, 3.86], [5.23, 2.71, 4.39], [8.72, 3.19, 1.71], [7.84, 2.15, 3.81], [8.87, 10.26, 2.95], [0.04, 6.15, 2.73], [2.17, 5.26, 0.25], [8.33, 10.3, 6.58], [6.61, 9.15, 1.56], [4.31, 0.59, 3.39], [0.82, 2.63, 10.11], [5.69, 0.44, 6.98], [4.26, 2.97, 7.09], [0.88, 6.9, 8.41], [1.93, 2.79, 2.28]]}}, "density": {"method": "The volume that VASP's r²SCAN+rVV10 gave after the learned potential's quench.", "known_error": "It was 4% from the measured density (root mean square) in 45 oxide glasses and dense films.", "g_per_cm3": 2.91}, "thermal_conductivity": {"method": "Calculated by the harmonic theory of Allen and Feldman, in r²SCAN+rVV10 without spin, by our plane-wave PAW DFT code. That relaxed the cell's atoms again at its volume, to 0.003 eV/Å, and found its force constants by perturbation theory, at 500 eV and Γ. They were interpolated to 4×4×4 wavevectors, with the long-ranged forces of the Born charges. A mode's diffusivity sums its couplings to the others by the heat flux, and we gave that sum's delta function a Gaussian's standard deviation of 1.5 meV, which is four spacings of the lower half of the modes. The modes have Bose–Einstein statistics, and the structure is frozen at every temperature. Anharmonicity, the long free paths of sound waves, any electrons' heat and a film's interfaces are left out.", "known_error": "It usually reads low, and it failed its check on films. For about 55 bulk oxide glasses at room temperature, it gave a median 0.8 of the measured value, and 0.65 to 1.1 for eight in ten. About a quarter of those were measured as diffusivities, which we multiplied by our own heat capacities. For 19 oxide and nitride films the median was 0.8 too, but that range was 0.5 to 1.6, and it predicted the changes between one laboratory's films no better than assuming none. In–Zn and In–Ga–Zn oxides read 0.45 to 0.75, and no oxide of Hf or Zr could be checked. Other temperatures are nearly unchecked, and the cold values can be much lower still, as Si₃N₄'s was at 100 K.", "cautions": ["Some of these results are doubtful; see the notes after them."], "at_300_k_w_per_m_k": 1.38, "along_x_y_and_z_at_300_k_w_per_m_k": [1.38, 1.37, 1.38], "by_temperature_w_per_m_k": {"100 K": 0.566, "150 K": 0.879, "200 K": 1.1, "250 K": 1.26, "300 K": 1.38, "400 K": 1.52, "500 K": 1.6, "600 K": 1.65}, "notes_on_the_results": {"cautions": ["In this cell, halving or doubling the Gaussian changes the value at 100 K by 11%."]}}, "dielectric_response": {"method": "Perturbation theory in r²SCAN+rVV10 by our DFT code, on a shifted 2×2×2 mesh, with the ions' part from the harmonic modes at Γ. One soft mode can dominate that part in a cell.", "known_error": "These weren't themselves checked against measurements. In 356 oxide cells both constants were a median 2% above those of a method in VASP, whose static constant erred by about 25% against measured oxides. That one was 1.6 to 1.8 times too high for five of nine films with much La or Zr, and only 0.4 to 0.6 of the four highest measured constants, those of Nb₂O₅, SrTa₂O₆, LaLuO₃ and a bismuth borate.", "electronic_dielectric_constant": 3.41, "static_dielectric_constant": 9.33, "mean_born_charges_e": {"Al": 2.6, "B": 1.82, "Mg": 2.03, "N": -2.23, "O": -1.98}}, "run_times": ["r²SCAN+rVV10 relaxation, perturbation theory with a field and Allen–Feldman sums in our DFT code (102 atoms): 392 s on 16 vCPUs (AMD EPYC)."]}